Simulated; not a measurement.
{"series": "Y through openings in monolayer GaS", "what_changes": "the opening", "about": "These values are gathered from the members' own records, and the series may have further members that aren't given here. A pair of members is compared in the methods that have both. The methods disagree on it if two put it in opposite orders, each by more than any stated margin, and it's otherwise too close to tell if one is within that margin. Signs are counted likewise. A percentage is null where the mean size is within the margin. Agreement between methods doesn't show that they're right.", "quantities": [{"quantity": "the barrier for one neutral atom to pass through, from where it lands on the upper face (0 where it falls into the opening; a low one can hide a deep trap, as it leaves out the energy to get away), in eV", "methods_and_checks": ["Plane-wave PAW DFT in our DFT code, on a neutral, free-standing sheet. r²SCAN+rVV10 (in TaS₂ and NbS₂, rev-vdW-DF2) relaxed the minima and paths, which the learned potential PET-MAD-S 1.6 proposed, and the other functionals are single points at its structures. The barriers are unchecked, as we found no measured one for a metal's passage through a known opening. Against related measurements, mostly on supported sheets or bulk crystals, r²SCAN+rVV10 missed two of our marks. Taking a top under the free atom's energy plus 0.3 eV as passable, it gave 4 of 5 reported outcomes (3 of them inferred with DFT's help), but not the only one that was blocked, Au at bilayer silica. For K on graphene it gave a binding 46% (0.46 eV) stronger, and a height just over 7% lower, than those on graphite, against marks of 25% and 7%. It met our marks on 6 bond lengths in graphene's holes (1.2% off on average; 4 are EXAFS fits of N-doped carbon powders) and on adatoms' sites and magnetism (5 of 6 right, but not Co's site). The search can miss a lower path or minimum. A second one, with other random starts and twice the effort, moved 5 of 58 random cases' barriers by over 0.1 eV: one down by 0.4 eV (53%), and four up by 8 to 14%. Another learned potential led DFT to a barrier over 0.1 eV lower in 2 of 27 (by 4 to 5%), and to such a deeper minimum in 1 of 28 (by 7% of its binding). Cells about twice as large moved 10 barriers by 0.05 eV on average (1.5% of their mean, but 45% of the smallest), and their binding energies by up to 7%, though the cases that depend most on the k-mesh weren't among them. In 4 cases VASP, on the same structures, differed by up to 0.02 eV in the barrier (at most 8%) and up to 0.13 eV in the binding energy (29% of that one)."], "members": [{"member": "no defect", "note": "A trap lies on the path, out of which the atom has to climb about 2.6 eV in r²SCAN+rVV10, more than the barrier from above. In r²SCAN+rVV10 the cell's moment is 1 μB at the upper landing and 3 at the top, so the barrier assumes that the spin changes freely on the way.", "r²SCAN+rVV10": 0.55, "HSE06+rVV10": 0.6, "rev-vdW-DF2": 0.47, "RPBE": 0.51}, {"member": "one S vacancy in the upper face", "note": "A trap lies on the path, out of which the atom has to climb about 2.1 eV in r²SCAN+rVV10, more than the barrier from above. On the way from below the atom meets a trap, out of which it has to climb about 1.5 eV in r²SCAN+rVV10, more than the barrier from that side. The highest hop stays outside the sheet, on one face, so the crossing itself is easier than the barrier. In r²SCAN+rVV10 the opening holds the atom 2.5 eV more tightly than the perfect sheet does, so getting away costs more than passing. The finer k-mesh moved r²SCAN+rVV10's binding energy from 3.95 to 4.20 eV, so it probably depends on the cell's size too.", "r²SCAN+rVV10": 1.35, "HSE06+rVV10": 1.34, "rev-vdW-DF2": 1.13, "RPBE": 1.16}], "agreement": {"margin": 0.1, "all methods": {"on_each_member's_sign": {"agree": 2, "disagree": 0}, "on_each_pair's_order": {"agree": 1, "disagree": 0}}, "HSE06+rVV10 against r²SCAN+rVV10": {"on_each_member's_sign": {"agree": 2, "disagree": 0}, "on_each_pair's_order": {"agree": 1, "disagree": 0}, "mean_difference": 0.02, "mean_absolute_difference_as_percent_of_the_mean_size": 3.2, "mean_absolute_difference_in_changes_between_members_as_percent_of_their_mean_size": 7.5}, "rev-vdW-DF2 against r²SCAN+rVV10": {"on_each_member's_sign": {"agree": 2, "disagree": 0}, "on_each_pair's_order": {"agree": 1, "disagree": 0}, "mean_difference": -0.15, "mean_absolute_difference_as_percent_of_the_mean_size": 15.8, "mean_absolute_difference_in_changes_between_members_as_percent_of_their_mean_size": 17.5}, "RPBE against r²SCAN+rVV10": {"on_each_member's_sign": {"agree": 2, "disagree": 0}, "on_each_pair's_order": {"agree": 1, "disagree": 0}, "mean_difference": -0.115, "mean_absolute_difference_as_percent_of_the_mean_size": 12.1, "mean_absolute_difference_in_changes_between_members_as_percent_of_their_mean_size": 18.8}}}, {"quantity": "the atom's binding energy in the deepest minimum that was found at the opening with the sheet's atoms in their places, from the free atom (positive where it binds), in eV", "methods_and_checks": ["Plane-wave PAW DFT in our DFT code, on a neutral, free-standing sheet. r²SCAN+rVV10 (in TaS₂ and NbS₂, rev-vdW-DF2) relaxed the minima and paths, which the learned potential PET-MAD-S 1.6 proposed, and the other functionals are single points at its structures. The barriers are unchecked, as we found no measured one for a metal's passage through a known opening. Against related measurements, mostly on supported sheets or bulk crystals, r²SCAN+rVV10 missed two of our marks. Taking a top under the free atom's energy plus 0.3 eV as passable, it gave 4 of 5 reported outcomes (3 of them inferred with DFT's help), but not the only one that was blocked, Au at bilayer silica. For K on graphene it gave a binding 46% (0.46 eV) stronger, and a height just over 7% lower, than those on graphite, against marks of 25% and 7%. It met our marks on 6 bond lengths in graphene's holes (1.2% off on average; 4 are EXAFS fits of N-doped carbon powders) and on adatoms' sites and magnetism (5 of 6 right, but not Co's site). The search can miss a lower path or minimum. A second one, with other random starts and twice the effort, moved 5 of 58 random cases' barriers by over 0.1 eV: one down by 0.4 eV (53%), and four up by 8 to 14%. Another learned potential led DFT to a barrier over 0.1 eV lower in 2 of 27 (by 4 to 5%), and to such a deeper minimum in 1 of 28 (by 7% of its binding). Cells about twice as large moved 10 barriers by 0.05 eV on average (1.5% of their mean, but 45% of the smallest), and their binding energies by up to 7%, though the cases that depend most on the k-mesh weren't among them. In 4 cases VASP, on the same structures, differed by up to 0.02 eV in the barrier (at most 8%) and up to 0.13 eV in the binding energy (29% of that one)."], "members": [{"member": "no defect", "note": "In r²SCAN+rVV10 a minimum with an atom of the sheet out of its place lies 0.96 eV deeper.", "r²SCAN+rVV10": 2.76, "HSE06+rVV10": 2.78, "rev-vdW-DF2": 2.82, "RPBE": 2.22}, {"member": "one S vacancy in the upper face", "note": "In r²SCAN+rVV10 a minimum with an atom of the sheet out of its place lies 0.94 eV deeper. The finer k-mesh moved r²SCAN+rVV10's binding energy from 3.95 to 4.20 eV, so it probably depends on the cell's size too.", "r²SCAN+rVV10": 4.2, "HSE06+rVV10": 4.15, "rev-vdW-DF2": 3.94, "RPBE": 3.27}], "agreement": {"margin": 0.1, "all methods": {"on_each_member's_sign": {"agree": 2, "disagree": 0}, "on_each_pair's_order": {"agree": 1, "disagree": 0}}, "HSE06+rVV10 against r²SCAN+rVV10": {"on_each_member's_sign": {"agree": 2, "disagree": 0}, "on_each_pair's_order": {"agree": 1, "disagree": 0}, "mean_difference": -0.015, "mean_absolute_difference_as_percent_of_the_mean_size": 1.0, "mean_absolute_difference_in_changes_between_members_as_percent_of_their_mean_size": 4.9}, "rev-vdW-DF2 against r²SCAN+rVV10": {"on_each_member's_sign": {"agree": 2, "disagree": 0}, "on_each_pair's_order": {"agree": 1, "disagree": 0}, "mean_difference": -0.1, "mean_absolute_difference_as_percent_of_the_mean_size": 4.6, "mean_absolute_difference_in_changes_between_members_as_percent_of_their_mean_size": 22.2}, "RPBE against r²SCAN+rVV10": {"on_each_member's_sign": {"agree": 2, "disagree": 0}, "on_each_pair's_order": {"agree": 1, "disagree": 0}, "mean_difference": -0.735, "mean_absolute_difference_as_percent_of_the_mean_size": 21.1, "mean_absolute_difference_in_changes_between_members_as_percent_of_their_mean_size": 27.1}}}]}